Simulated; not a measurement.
{"formula": "Cs3Pu(PO4)2", "space_group": "C2/m", "property": "electric field gradients and quadrupole couplings", "method": {"name": "r²SCAN+U (U = 1 eV on Pu)", "program": "dft", "known_error": "In our tests on 74 crystals, none a known magnet or with a U, 83 quadrupole couplings lay typically 10% from the measured ones, but small ones can be far off, and in four salts with nearly degenerate d orbitals Fe's Mössbauer splittings were mostly 1.6 to 3 times too large."}, "notes": ["The gradients are for atoms at rest. Vzz is the tensor's principal value of largest size. A coupling is the size of eQVzz/h, for the isotope's tabulated quadrupole moment Q (Stone, IAEA, INDC(NDS)-0833, 2021). A site's number counts its element's sites in the structure's order.", "Spin–orbit coupling is left out, which can move the gradients at and beside Pu. In our tests it moved some heavy elements' by next to nothing, and Bi's in Bi₂Se₃ by over half.", "The gradients are those of the magnetic state, whose order, uneven filling of the orbitals or slight distortion can give a site a gradient or an asymmetry that the structure's symmetry forbids. Where it makes a site's atoms differ, the largest is given. An NQR line leaves out the hyperfine field of that order, which would split it.", "The remaining notes are on the crystal's structure and ground state.", "With spin–orbit coupling a gap in r²SCAN+U is usually too narrow, so it needn't be nearer the real one than the gap without.", "r²SCAN+U can choose the wrong magnetic order, or give one to a crystal that really has none."], "caution": "The crystal's structure or ground state is in some doubt; see the notes after the results.", "structure": {"cell": {"a": 10.277, "b": 5.88, "c": 8.566, "beta": 90.35}, "sites": [["Cs", "2a", 0, 0, 0], ["Cs", "4i", 0.3272, 0, 0.2347], ["Pu", "2c", 0, 0, 0.5], ["P", "4i", 0.3378, 0, 0.7162], ["O", "4i", 0.2001, 0, 0.6402], ["O", "4i", 0.3266, 0, 0.8933], ["O", "8j", 0.0869, 0.2847, 0.3379]], "relaxed_in": "r²SCAN+U (U = 1 eV on Pu)", "starting_structure": "a calculated one from the Alexandria database"}, "values": {"sites": {"Cs1": {"Vzz_1e21_V_per_m2": 1.42, "asymmetry": 0.75, "isotope": "133Cs", "quadrupole_coupling_size_MHz": 0.117, "highest_NQR_line_MHz": 0.024}, "Cs2": {"Vzz_1e21_V_per_m2": -0.87, "asymmetry": 0.08, "isotope": "133Cs", "quadrupole_coupling_size_MHz": 0.072, "highest_NQR_line_MHz": 0.015}, "Pu": {"Vzz_1e21_V_per_m2": null}, "P": {"Vzz_1e21_V_per_m2": -2.05, "asymmetry": 0.12}, "O1": {"Vzz_1e21_V_per_m2": 8.6, "asymmetry": 0.01, "Vzz_axis": "towards a neighbouring P", "isotope": "17O", "quadrupole_coupling_size_MHz": 5.32, "highest_NQR_line_MHz": 1.6}, "O2": {"Vzz_1e21_V_per_m2": 7.45, "asymmetry": 0.0, "Vzz_axis": "towards a neighbouring P", "isotope": "17O", "quadrupole_coupling_size_MHz": 4.61, "highest_NQR_line_MHz": 1.38}, "O3": {"Vzz_1e21_V_per_m2": 8.86, "asymmetry": 0.03, "Vzz_axis": "towards a neighbouring P", "isotope": "17O", "quadrupole_coupling_size_MHz": 5.48, "highest_NQR_line_MHz": 1.64}}}, "ground_state": {"method": "r²SCAN+U", "program": "dft", "energy_above_hull_meV_per_atom": 0, "magnetic_order": "ferromagnetic", "kind_of_order_is_decided_in_this_method": false}, "notes_on_the_results": {"notes": ["In 10²¹ V/m², Vzz comes out as +16.6 (asymmetry 0.45) at Pu. That isn't given as a value, since the f shell may be partly filled, and this calculation can't be relied on for which of its orbitals are filled.", "By Löwdin's projections, O1's p orbital along the axis of Vzz holds 1.54 electrons, and the two across it 1.75 each on average; O2's p orbital along the axis of Vzz holds 1.55 electrons, and the two across it 1.75 each on average; O3's p orbital along the axis of Vzz holds 1.53 electrons, and the two across it 1.75 each on average. These counts move charge from anions to cations, so they compare only between sites with like neighbours, and to about 0.03 electron. In our tests such counts followed large changes of a gradient, but not always those of about 10%.", "The remaining notes are on the crystal's structure and ground state.", "The crystal's relaxation began in space group P-3m1 with 14 atoms in the primitive cell, and didn't keep that symmetry.", "The ground state's moments on plutonium are the spins alone, without the orbital moments that spin–orbit coupling brings. The real moments on plutonium, and their order, may be quite different, or they may vanish.", "The magnetic order is undecided, since the lowest states are too close to rank with confidence.", "The electrons with a U may settle in several states, and this is the lowest that a search found in this cell. An order of f orbitals can distort a crystal far more here than it really does."]}, "run_times": {"this_property": ["r²SCAN+U single point with electric field gradients (14 atoms, 196 k-points, spin-polarised): 53 s on 16 vCPUs (Intel Xeon).", "r²SCAN+U single point (14 atoms, 196 k-points, spin-polarised): 63 s on 16 vCPUs (Intel Xeon).", "Together these used 31 vCPU-minutes."]}}